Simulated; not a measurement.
{"formula": "Na4H3Cl", "space_group": "R-3m", "property": "band gap", "method": {"name": "HSE06, without phonons or spin–orbit coupling, but for the values that name the coupling", "program": "dft"}, "notes": ["HSE06's band edges were sought on its k-mesh, at points where the ground state's bands lie at or near their edges, and where its own levels pointed to a narrower gap. So a place that symmetry doesn't fix is usually taken from those bands, and is only rough.", "Coordinates of k are in the reciprocal axes of the conventional cell."], "values": {"band_gap_eV": 4.92, "gap_type": "indirect", "valence_top_at": "near k = (0.24, 0.28, 0.74)", "conduction_bottom_at": "zone-boundary point k = (0.5, 0, 0.5)", "least_direct_gap_eV": 5.03, "least_direct_gap_at": "zone-boundary point k = (0.5, 0, 0.5)", "band_gap_with_spin_orbit_eV": 4.92}, "structure": {"cell": {"a": 3.584, "c": 35.021}, "sites": [["Na", "6c", 0, 0, 0.1168], ["Na", "6c", 0, 0, 0.3721], ["H", "3a", 0, 0, 0], ["H", "6c", 0, 0, 0.2557], ["Cl", "3b", 0, 0, 0.5]], "relaxed_in": "r²SCAN", "starting_structure": "a calculated one from the Alexandria database"}, "ground_state": {"method": "r²SCAN", "program": "dft", "energy_above_hull_meV_per_atom": 33, "band_gap_eV": 4.47, "magnetic_order": "none"}, "notes_on_the_results": {"notes": ["Spin–orbit coupling doesn't change the gap in r²SCAN on this structure, and so is taken not to change HSE06's."], "on_the_method": {"known_error": "In our tests on ten ionic halides to which it gave 4 to 6 eV, HSE06 was 1.1 to 2.6 eV narrower than the measured band gap."}}, "run_times": {"this_property": ["HSE06 single point with band energies (8 atoms, 49 k-points, bands at 5 k-points): 7 s on 16 vCPUs (Intel Xeon).", "r²SCAN+SOC single point with band energies (8 atoms, 100 k-points, with a search for the band edges over many further k-points): 9 s on 16 vCPUs (Intel Xeon).", "Together these used 4.3 vCPU-minutes.", "Of these, the runs added for a study of the band edges with spin–orbit coupling (methods run: r²SCAN+SOC) used 2.4 vCPU-minutes.", "A calculation may also rest on runs that weren't added for it."]}}